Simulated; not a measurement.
{"formula": "AgCoAsO4", "space_group": "I-4", "property": "effective masses", "method": {"name": "r²SCAN+U without spin–orbit coupling or phonons, as the bare bands' conductivity masses, averaged over each edge's carriers at 300 K", "program": "The DFT code and BoltzTraP2 26.3.1"}, "notes": ["A carrier's mass is the harmonic mean over directions.", "The distance to the next band is the least at one k-point, among the states within 0.1 eV of the edge.", "A density-of-states mass is that of one band with both spins which would hold as many carriers.", "The moments are held in their order, which a real crystal may have lost at 300 K. Another order, even of nearly the same energy, can halve or double a heavy mass.", "These masses can depend strongly on the U, and with the same U two codes differed by a quarter in one of our tests. Real carriers in such a crystal may hop as small polarons, which are left out.", "Coordinates of k are in the reciprocal axes of the conventional cell.", "The remaining notes are on the crystal's structure and ground state.", "In our tests on oxides, the gap in r²SCAN with a U missed measured ones by 0.5 eV on average, and was about as often too wide as too narrow.", "r²SCAN+U can choose the wrong magnetic order, or give one to a crystal that really has none."], "caution": "Some of these results are doubtful; see the notes after them.", "structure": {"cell": {"a": 5.338, "c": 7.539}, "sites": [["Ag", "2a", 0, 0, 0], ["Co", "2b", 0, 0, 0.5], ["As", "2c", 0, 0.5, 0.25], ["O", "8g", 0.1535, 0.2845, 0.3741]], "relaxed_in": "r²SCAN+U (U = 2.3 eV on Co)", "starting_structure": "a calculated one from the Alexandria database"}, "values": {"electron_mass_mₑ": 0.38, "electron_masses_by_direction_mₑ": {"in the ab plane": 0.38, "along c": 0.37}, "electron_density_of_states_mass_mₑ": 0.23, "effective_density_of_conduction_states_at_300_K_per_cm3": 2.8e+18, "conduction_bottom_at": "Γ", "distance_to_the_next_conduction_band_of_its_spin_eV": 4.99, "distance_to_the_conduction_bottom_of_the_other_spin_eV": 0.18, "hole_mass_mₑ": 4.7, "hole_masses_by_direction_mₑ": {"in the ab plane": 3.5, "along c": 16}, "hole_density_of_states_mass_mₑ": 5.5, "effective_density_of_valence_states_at_300_K_per_cm3": 3.2e+20, "valence_top_at": "zone-boundary point k = (0.5, 0.5, 0.5)", "distance_to_the_next_valence_band_of_its_spin_eV": 0.37, "distance_to_the_valence_top_of_the_other_spin_eV": 0.08}, "ground_state": {"method": "r²SCAN+U", "program": "dft", "energy_above_hull_meV_per_atom": 29, "magnetic_order": "ferromagnetic", "kind_of_order_is_decided_in_this_method": false}, "notes_on_the_results": {"notes": ["The gap of these bands, 1.63 eV, is well under HSE06's, 2.75, but HSE06 can overstate the gaps of such compounds, so either may be the nearer.", "The remaining notes are on the crystal's structure and ground state.", "The magnetic order is undecided, since the lowest states are too close to rank with confidence.", "The gap depends on the order: in r²SCAN+U and on the same k-points, another state, with opposed spins and no net moment, has a gap that is 0.10 eV wider."], "on_the_method": {"known_error": "We have no test on magnets or on bands as narrow as its holes', whose masses depend strongly on the functional and the U, and whose real carriers often hop as small polarons."}}, "run_times": {"this_property": ["r²SCAN+U single point with band energies, 5 runs (7 atoms, 8×8×8 k-mesh, spin-polarised): from 13 s (bands at 75 k-points) to 27 s (bands at 320 k-points) on 16 vCPUs (AMD EPYC), summing to 1.7 min.", "r²SCAN+U single point with band energies (7 atoms, 8×8×8 k-mesh, bands at 24 k-points, spin-polarised): 25 s on 4 vCPUs (AMD EPYC).", "BoltzTraP2, band interpolation and Boltzmann transport (7 atoms, 5 bands, 436 irreducible k-points): 39 s on 4 vCPUs (Intel Xeon).", "Together these used 31 vCPU-minutes."]}}